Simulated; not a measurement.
{"formula": "MnAu3", "space_group": "I4/mmm", "property": "plasma frequency and Fermi velocity", "method": {"name": "r²SCAN", "program": "The DFT code and BoltzTraP2 26.3.1", "known_error": "In our tests on 28 metals, its plasma frequencies missed the measured ones by 13% in the median and were mostly too high, most of all in the magnets Fe and FeSn, at 1.7 and 2.6 times the measured."}, "notes": ["BoltzTraP2 interpolated the bands from 3312 irreducible k-points. The sums over the Fermi surface are at 300 K, without spin–orbit coupling. The plasma frequency is Drude's, unscreened. All electrons are taken to have one mean free path λ, which isn't calculated. Correlations that make electrons heavier are left out.", "These are the figures of the magnetic order that is given, and can change much with that order.", "The remaining notes are on the crystal's structure and ground state.", "r²SCAN can give a metal moments that are too large, or that the real one lacks, and can choose the wrong order."], "values": {"plasma_frequency_eV": 5.1, "rms_fermi_velocity_1e5_m_per_s": 7.93, "resistivity_times_mean_free_path_1e-16_ohm_m2": 15.8, "lowest_plasma_frequency_eV": 3.66, "highest_plasma_frequency_eV": 5.69, "resistivity_times_mean_free_path_along_best_axis_1e-16_ohm_m2": 13.0, "resistivity_times_mean_free_path_along_worst_axis_1e-16_ohm_m2": 28.0}, "structure": {"cell": {"a": 4.094, "c": 16.212}, "sites": [["Mn", "4e", 0, 0, 0.1271], ["Au", "4c", 0, 0.5, 0], ["Au", "4d", 0, 0.5, 0.25], ["Au", "4e", 0, 0, 0.3764]], "relaxed_in": "r²SCAN", "starting_structure": "a calculated one from the Alexandria database"}, "ground_state": {"method": "r²SCAN", "program": "dft", "energy_above_hull_meV_per_atom": 20, "magnetic_order": "antiferromagnetic"}, "notes_on_the_results": {"notes": ["The plasma frequency is 5.69 eV in the ab plane and 3.66 along c, with a root mean square of 5.10. On their own k-mesh, these sums have 0.27 states per eV and atom at the Fermi level.", "The resistivity times λ is 13.0 × 10⁻¹⁶ Ω m² in the ab plane and 28.0 along c, with a harmonic mean of 15.8.", "The remaining notes are on the crystal's structure and ground state.", "Another structure of this formula, one from OQMD in space group Pmmn, lies 10 meV per atom below the crystal."]}, "run_times": {"this_property": ["r²SCAN single point with band energies, 30 runs (16 atoms, 324 k-points, spin-polarised): from 41 s (bands at 40 k-points) to 2.6 min (bands at 312 k-points) on 16 vCPUs, summing to 44 min.", "BoltzTraP2, band interpolation and Boltzmann transport, 5 runs (16 atoms, 20 bands): from 12 s (40 irreducible k-points) to 28 s (1,248 irreducible k-points) on 4 vCPUs (Intel Xeon), summing to 90 s.", "BoltzTraP2, band interpolation and Boltzmann transport (16 atoms, 20 bands, 3,312 irreducible k-points): 70 s on 32 vCPUs (AMD EPYC).", "Together these used 12 vCPU-hours."]}}